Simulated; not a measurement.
{"material": "amorphous SiO₂/largely crystalline HfO₂ with an oxide layer of 75% Sr and 25% In", "family": "dipole layers between amorphous silica and largely crystalline hafnia", "design": {"dopant": "Sr", "codopant": "In", "share": 25}, "added_cations_1e14_per_cm2": {"In": 1.81, "Sr": 5.44}, "method": "Learned potentials made this structure. NEP89 quenched the two films, and PET-MAD relaxed them, and then, with every mass set to 25 u, melted the middle of the stack at 5000 K, held it at 3200 K for 4.5 ps, cooled it to 1400 K in 9 ps and then to 100 K, and relaxed it. r²SCAN at 500 eV (PAW, Γ point, dipole correction) then relaxed it for up to 12 steps, towards 0.12 eV/Å. Atoms tagged 0 stayed where the potentials put them, and those tagged 2 moved as one body. The undoped stacks' and crystalline oxides' values were calculated beforehand in the DFT code, with the same PAW files. A threshold shift is the vacuum step of a blank, which is the same stack with a layer of HfO₂, less this stack's.", "check_against_measurements": "This method missed its check: for six elements, differences between mean shifts were 0.32 V off, where 0.25 was allowed and predicting no change gives 0.44. That supports a large change's direction, and not its size. The other quantities are unchecked. No measured shift was compared for In. Measured with Sr alone, in other stacks: the most negative of five caps of unknown dose (Kirsch et al., Applied Physics Letters, 2008), whose shifts were 0.25 to 0.6 V in size (Sivasubramani et al., VLSI Symposium 2007).", "limits": "There is no silicon channel, gate metal or fixed charge, and the layer was put at the interface by hand. The potentials have no explicit long-range electrostatics. PET-MAD's energies favour large dipoles more than r²SCAN's do, so it probably exaggerates differences between layers. The slab's free faces can set its gap. The melt's height is fixed by an assumed volume for each oxide, which the added thickness mostly repeats.", "note": "This is one small glass. Its step scatters from glass to glass by 0.6 to 1.2 V, depending on the layer, so only the mean of many is a prediction. A state's shares are as the DFT code divides it among the atoms, and another division would give other shares.", "zero_of_the_shifts": "The blank only adds HfO₂ to HfO₂, which should shift nothing, yet its vacuum step lies 0.26 ± 0.05 V from that of the stack with no layer, for an unknown cause. So the zero of these shifts is unsure by about that much, and those from the blank were mostly more negative than the measured ones.", "threshold_shift_of_all_cells_V": {"mean": -1.067, "standard_error": 0.08, "cells": 127, "mean_from_the_stack_with_no_layer": -0.805}, "r2SCAN": {"vacuum_step_hafnia_less_silica_eV": 0.631, "slab_gap_eV": 3.432, "highest_filled_state_shares": {"O": 0.95, "Si": 0.0, "Hf": 0.05, "Sr": 0.0, "In": 0.0}, "lowest_empty_state_shares": {"O": 0.64, "Si": 0.27, "Hf": 0.01, "Sr": 0.05, "In": 0.04}, "threshold_shift_V": -2.191, "largest_force_left_eV_per_angstrom": 0.077, "dopants": {"In": {"effective_coordination_number": 4.98, "oxygen_bond_angstrom": 2.125, "share_of_its_oxygens_on_Si": 0.1, "share_of_its_oxygens_on_Hf": 0.9}, "Sr": {"effective_coordination_number": 4.93, "oxygen_bond_angstrom": 2.526, "share_of_its_oxygens_on_Si": 0.67, "share_of_its_oxygens_on_Hf": 0.43}}, "Si_O_Si_bridges": 43, "oxygens_on_one_Si": 10, "O_O_bonds": 0}, "structure_from_the_learned_potentials": {"cell_angstrom": [10.5, 10.5, 29.0], "elements": "O O Si O O O O Si Si O O Si O O O Si O O Si Si Si O O Si O O O Si O O Si Si O O O O O Si Si O O O Si Si O O Si O O Si O O O O O O O O O Si O Si Si O O O O Si Si O O Si O Hf O Hf O Hf Hf O O Hf Hf O O O O Hf O O O O O O O Hf O Hf O Hf O Hf O O Hf O O Hf O O O Hf O Hf O O O O O Hf O O O Hf O O O O Hf Hf O Hf Hf Hf O O O Hf O O O O O Hf O Sr O O Sr Sr In In O Sr O O Sr O Sr O O", "tags": "01110100010100111001001000001100110001001010111011101010000110101111011111221112112122221122211211111212211122222222111112111212122112122221122211111111111111111", "positions_angstrom": [[2.293, 9.936, 7.146], [7.807, 0.547, 10.022], [7.204, 7.805, 12.019], [3.134, 4.646, 11.069], [10.026, 10.475, 7.351], [0.439, 6.255, 12.347], [7.614, 9.796, 6.042], [3.198, 8.731, 6.551], [0.568, 2.601, 8.619], [1.36, 3.702, 14.022], [9.346, 1.275, 5.254], [3.835, 1.265, 11.048], [1.461, 1.271, 8.626], [9.196, 4.045, 5.385], [9.576, 6.22, 14.678], [6.327, 6.241, 9.789], [8.78, 7.729, 12.494], [6.15, 9.936, 8.198], [1.002, 10.329, 8.045], [7.083, 4.901, 12.235], [3.392, 6.002, 7.428], [3.493, 7.612, 7.704], [8.729, 5.015, 12.534], [0.441, 7.893, 5.751], [5.853, 1.203, 6.236], [0.282, 7.858, 7.393], [1.754, 5.787, 7.494], [6.083, 5.442, 6.693], [6.878, 4.893, 10.585], [5.176, 0.418, 10.536], [0.398, 6.431, 8.203], [9.341, 2.633, 6.175], [4.856, 6.484, 10.414], [3.615, 2.416, 9.89], [2.081, 8.043, 5.479], [0.166, 2.857, 7.077], [4.703, 9.292, 6.07], [3.1, 3.909, 9.609], [6.062, 10.117, 6.581], [10.09, 9.16, 5.17], [10.374, 3.55, 16.233], [6.029, 2.026, 8.697], [3.695, 6.162, 11.495], [9.2, 10.286, 5.946], [0.971, 9.436, 9.384], [1.471, 3.766, 9.318], [1.082, 10.076, 10.869], [9.614, 5.577, 7.607], [10.365, 0.597, 11.127], [1.234, 2.969, 15.485], [9.744, 2.485, 9.576], [6.267, 6.156, 8.136], [6.609, 6.419, 12.719], [4.55, 5.86, 6.226], [2.52, 0.272, 11.14], [10.116, 6.56, 5.239], [7.469, 5.895, 5.92], [5.995, 3.833, 6.697], [8.076, 2.392, 7.154], [6.298, 0.567, 9.369], [4.18, 1.841, 12.48], [9.087, 5.544, 6.031], [9.032, 1.438, 10.657], [3.85, 4.76, 8.397], [0.765, 8.757, 11.757], [2.559, 7.187, 10.972], [7.193, 7.509, 10.377], [0.982, 7.258, 11.176], [6.465, 2.39, 7.179], [8.571, 2.211, 11.952], [0.32, 6.659, 9.792], [9.468, 6.401, 13.123], [4.419, 1.931, 17.889], [8.153, 0.905, 19.627], [4.716, 0.538, 21.821], [8.208, 1.8, 23.4], [2.952, 1.977, 19.96], [1.287, 6.061, 19.734], [2.968, 3.399, 18.334], [6.454, 2.951, 23.828], [2.618, 3.523, 16.221], [6.421, 8.648, 18.628], [9.954, 4.385, 22.297], [6.346, 1.901, 19.755], [4.715, 5.788, 21.815], [9.961, 0.509, 23.774], [1.204, 0.543, 21.816], [4.71, 7.047, 23.397], [9.972, 1.939, 19.996], [8.192, 7.737, 18.219], [9.963, 8.2, 23.826], [8.211, 8.516, 22.013], [4.712, 8.514, 22.008], [6.466, 9.889, 20.209], [4.675, 4.635, 18.154], [4.708, 1.8, 23.4], [5.598, 0.1, 15.09], [4.747, 5.988, 19.669], [8.37, 2.31, 18.159], [5.893, 0.92, 16.797], [1.34, 10.014, 18.2], [1.205, 1.8, 23.398], [1.2, 2.231, 18.182], [1.205, 3.267, 22.007], [1.207, 7.051, 23.393], [3.015, 9.869, 20.113], [3.045, 7.174, 19.863], [10.03, 3.415, 18.462], [6.464, 0.509, 23.771], [4.708, 3.262, 22.005], [2.957, 5.758, 23.759], [9.96, 9.637, 22.3], [8.203, 5.793, 21.816], [2.956, 4.381, 22.294], [8.205, 3.266, 22.009], [1.199, 5.791, 21.813], [2.864, 8.693, 16.158], [2.97, 4.642, 20.136], [6.466, 7.161, 20.011], [10.072, 8.587, 18.366], [4.774, 9.978, 18.113], [2.958, 8.198, 23.825], [1.253, 4.809, 18.186], [4.603, 0.824, 19.723], [9.939, 4.638, 20.136], [6.458, 5.758, 23.773], [10.013, 7.136, 19.881], [6.458, 8.2, 23.83], [3.064, 8.609, 18.35], [6.463, 9.633, 22.302], [8.216, 0.542, 21.818], [1.203, 0.876, 19.707], [8.236, 6.088, 19.668], [6.456, 4.385, 22.299], [4.817, 7.456, 18.071], [9.955, 2.952, 23.826], [2.958, 0.508, 23.767], [8.209, 7.048, 23.401], [2.957, 2.949, 23.825], [3.887, 6.223, 13.068], [9.79, 9.932, 19.91], [1.21, 8.517, 22.003], [9.954, 5.759, 23.769], [2.961, 9.633, 22.3], [6.445, 2.765, 16.281], [4.671, 8.465, 14.34], [6.526, 4.693, 20.14], [6.42, 9.052, 12.59], [8.195, 4.276, 15.49], [3.959, 3.771, 13.975], [1.262, 10.057, 16.049], [6.534, 3.538, 18.335], [1.218, 1.365, 15.218], [6.503, 1.071, 12.956], [7.384, 10.395, 17.837], [6.412, 3.822, 13.183], [1.04, 6.202, 16.064], [10.204, 8.79, 16.378], [0.253, 3.621, 11.984], [1.293, 7.447, 18.14], [8.317, 4.907, 17.986]]}, "structure_after_r2SCAN": {"cell_angstrom": [10.5, 10.5, 29.0], "elements": "O O Si O O O O Si Si O O Si O O O Si O O Si Si Si O O Si O O O Si O O Si Si O O O O O Si Si O O O Si Si O O Si O O Si O O O O O O O O O Si O Si Si O O O O Si Si O O Si O Hf O Hf O Hf Hf O O Hf Hf O O O O Hf O O O O O O O Hf O Hf O Hf O Hf O O Hf O O Hf O O O Hf O Hf O O O O O Hf O O O Hf O O O O Hf Hf O Hf Hf Hf O O O Hf O O O O O Hf O Sr O O Sr Sr In In O Sr O O Sr O Sr O O", "tags": "01110100010100111001001000001100110001001010111011101010000110101111011111221112112122221122211211111212211122222222111112111212122112122221122211111111111111111", "positions_angstrom": [[2.293, 9.936, 7.146], [7.79, 0.572, 10.024], [7.316, 7.833, 11.892], [3.199, 4.644, 11.027], [10.026, 10.475, 7.351], [0.537, 6.269, 12.334], [7.614, 9.796, 6.042], [3.198, 8.731, 6.551], [0.568, 2.601, 8.619], [1.535, 3.676, 13.697], [9.346, 1.275, 5.254], [3.848, 1.262, 11.016], [1.461, 1.271, 8.626], [9.196, 4.045, 5.385], [9.573, 6.105, 14.549], [6.361, 6.262, 9.757], [8.889, 7.737, 12.364], [6.15, 9.936, 8.198], [1.002, 10.329, 8.045], [7.159, 4.93, 12.106], [3.392, 6.002, 7.428], [3.493, 7.612, 7.704], [8.808, 5.049, 12.312], [0.441, 7.893, 5.751], [5.853, 1.203, 6.236], [0.282, 7.858, 7.393], [1.754, 5.787, 7.494], [6.083, 5.442, 6.693], [6.899, 4.885, 10.476], [5.135, 0.369, 10.476], [0.398, 6.431, 8.203], [9.341, 2.633, 6.175], [4.905, 6.527, 10.391], [3.62, 2.398, 9.842], [2.081, 8.043, 5.479], [0.166, 2.857, 7.077], [4.703, 9.292, 6.07], [3.12, 3.894, 9.596], [6.062, 10.117, 6.581], [10.09, 9.16, 5.17], [10.5, 3.298, 15.791], [6.029, 2.026, 8.697], [3.734, 6.165, 11.444], [9.2, 10.286, 5.946], [1.0, 9.424, 9.371], [1.483, 3.764, 9.304], [1.1, 10.078, 10.857], [9.614, 5.577, 7.607], [10.33, 0.533, 11.067], [1.385, 2.792, 15.069], [9.745, 2.479, 9.557], [6.267, 6.156, 8.136], [6.705, 6.45, 12.603], [4.55, 5.86, 6.226], [2.504, 0.325, 11.117], [10.116, 6.56, 5.239], [7.469, 5.895, 5.92], [5.995, 3.833, 6.697], [8.076, 2.392, 7.154], [6.289, 0.563, 9.369], [4.269, 1.852, 12.408], [9.087, 5.544, 6.031], [9.038, 1.435, 10.654], [3.85, 4.76, 8.397], [0.863, 8.759, 11.755], [2.592, 7.152, 10.862], [7.285, 7.506, 10.261], [1.035, 7.268, 11.149], [6.465, 2.39, 7.179], [8.63, 2.236, 11.941], [0.311, 6.662, 9.788], [9.518, 6.395, 13.016], [4.518, 1.745, 17.442], [8.309, 0.695, 19.136], [4.862, 0.351, 21.323], [8.354, 1.613, 22.902], [3.068, 1.797, 19.524], [1.421, 5.888, 19.237], [3.094, 3.203, 17.913], [6.6, 2.764, 23.331], [2.751, 3.316, 15.836], [6.586, 8.447, 18.156], [10.101, 4.198, 21.8], [6.477, 1.674, 19.172], [4.862, 5.601, 21.318], [10.108, 0.322, 23.276], [1.351, 0.356, 21.318], [4.856, 6.86, 22.899], [10.095, 1.76, 19.509], [8.339, 7.518, 17.713], [10.11, 8.014, 23.329], [8.358, 8.329, 21.516], [4.859, 8.328, 21.51], [6.643, 9.695, 19.726], [4.808, 4.459, 17.653], [4.855, 1.613, 22.902], [5.72, -0.1, 14.831], [4.891, 5.809, 19.17], [8.496, 2.105, 17.631], [6.083, 0.764, 16.471], [1.504, 9.84, 17.685], [1.352, 1.613, 22.901], [1.34, 2.031, 17.716], [1.351, 3.08, 21.509], [1.354, 6.864, 22.896], [3.143, 9.686, 19.613], [3.205, 6.996, 19.339], [10.162, 3.214, 17.991], [6.611, 0.322, 23.274], [4.854, 3.075, 21.507], [3.104, 5.571, 23.261], [10.107, 9.45, 21.802], [8.35, 5.606, 21.319], [3.103, 4.194, 21.797], [8.352, 3.079, 21.511], [1.346, 5.604, 21.316], [2.989, 8.52, 15.711], [3.117, 4.474, 19.644], [6.604, 6.967, 19.518], [10.202, 8.403, 17.832], [4.949, 9.795, 17.668], [3.105, 8.011, 23.327], [1.376, 4.626, 17.7], [4.707, 0.64, 19.268], [10.082, 4.469, 19.642], [6.605, 5.571, 23.275], [10.159, 6.972, 19.371], [6.605, 8.012, 23.332], [3.205, 8.438, 17.862], [6.61, 9.446, 21.805], [8.362, 0.355, 21.32], [1.326, 0.675, 19.219], [8.398, 5.906, 19.184], [6.603, 4.198, 21.802], [4.985, 7.278, 17.513], [10.102, 2.765, 23.329], [3.105, 0.322, 23.269], [8.356, 6.861, 22.903], [3.104, 2.762, 23.327], [3.926, 6.209, 13.012], [9.964, 9.747, 19.389], [1.357, 8.33, 21.505], [10.101, 5.572, 23.271], [3.108, 9.446, 21.802], [6.504, 2.592, 15.774], [4.955, 8.195, 14.316], [6.66, 4.501, 19.649], [6.533, 9.083, 12.415], [8.338, 4.019, 15.096], [4.16, 3.745, 13.892], [1.414, 9.91, 15.55], [6.672, 3.376, 17.86], [1.398, 1.214, 14.687], [6.557, 1.048, 12.907], [7.616, 10.15, 17.374], [6.52, 3.851, 13.054], [1.263, 6.036, 15.555], [10.353, 8.649, 15.845], [0.309, 3.67, 11.801], [1.432, 7.27, 17.636], [8.46, 4.699, 17.523]]}, "run_times": ["melt and quench of 2 cells with the learned potential PET-MAD, 64 runs (161 atoms): 3,834 to 8,552 s each on 4 vCPUs (AMD EPYC).", "r²SCAN relaxation, 128 runs (161 atoms): 103 to 1,333 s each on 16 vCPUs (AMD EPYC, Intel Xeon).", "HSE06 single point, 4 runs (161 atoms): 414 to 574 s each on 16 vCPUs (AMD EPYC)."]}